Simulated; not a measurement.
{"film": "amorphous In₂O₃", "guest": "Sr", "charge": "+2", "method": "Plane-wave PAW DFT in our DFT code, at Γ, in fixed periodic cells with one added atom of the guest. Many starts were proposed by a learned potential, and r²SCAN found every structure here, with a cutoff of 330 eV, coarse grids and a held total spin. Energies are single points at those structures, with a free spin and the program's search for lower electronic states, in r²SCAN, r²SCAN+rVV10 and PBEsol at 570 eV, and in HSE06 and DD-PBE0 at 510 eV. (The cutoffs are smooth, and the program's warnings quote their upper ends, 10% higher.) Another method may prefer another site, spin or path than r²SCAN's. DD-PBE0 is PBE0 with 1/ε∞ of exact exchange, here 0.23. A full shell with a wide gap was tested for a magnetic state only in r²SCAN. There is no spin–orbit coupling, and no thermal or zero-point term. A cell's highest filled and lowest empty Kohn–Sham levels are given where they lie at the guest, shifted for its images, which can put them outside the gap.", "cells": "The film is modelled by 6 periodic cells, with no surface, which were chosen from 8 for a low energy and a wide gap. First the learned potential PET-MAD-S 1.6 quenched them from the melt at a median rate of about 60 K/ps, with springs to keep hot anions from pairing. r²SCAN, in an earlier build of our DFT code, then aged each by keeping whichever of over 100 local disturbances lowered it, and r²SCAN+rVV10 relaxed it to zero stress. This record uses 2 of them.", "check_against_measurements": "This film and charge haven't been checked. In the method's main check, which it missed, singly charged ions' barriers in SiO₂ and As₂Se₃ were about a quarter too low. Six looser comparisons were from 56% too low to 31% too high, and four disputed or doubtful measurements were missed by factors of 2 to 9.", "known_errors": "Cells' barriers scatter by a median 21% of their mean. A missed chain leaves a barrier too high, and a missed site too low. Searched twice as hard from another seed, 11 barriers under 2.8 eV moved by a mean of 7% (37% at worst). Higher ones are usually too high: 11 moved by a mean of 12% (39% at worst), mostly downwards. The RPA, at r²SCAN's structures, differed from 113 full shells' barriers by a mean of 4%, and VASP's r²SCAN from 14 barriers by 1%. In cells four times as large, 9 barriers at charge +1 moved by a mean of 1.4%, and 3 other saddles weren't found again. Real films have rarer and deeper traps, and other defects, than a few small cells do.", "film_alone": {"atoms_in_a_cell": {"In": 42, "O": 63}, "density_g_per_cm3": 7.13, "r²SCAN_permittivity_at_Γ_as_a_median_of_three_cells": {"static": 15.25, "optical": 4.4}, "gap_at_Γ_eV": {"r²SCAN": 1.14, "r²SCAN+rVV10": 1.1, "PBEsol": 0.56, "HSE06": 2.1, "DD-PBE0": 2.64}}, "definitions": "A cell's barrier is the highest top on the lowest chain of hops found that takes the guest from its lowest site to a site at least 10 Å away, and counts from the lowest site. The search, in r²SCAN, pulled the guest from the low sites in many directions, ran elastic bands between some of them, converged the saddles that mattered, and relaxed to both sides of each. The other methods were run only at the first site and r²SCAN's one or two highest tops, so they can miss their own highest. It's that atom's own barrier, with no field and no other defect. The charge is the whole cell's, and the barrier has no correction for its images. The film's strain energy is that of its atoms as they stand, with the guest taken away, over the untouched film. Its lasting change compares the last site with the first, each emptied and relaxed. Two of the film's atoms count as bonded up to 0.33 Å over their covalent radii's sum, unless both are Si, Ge, B or P and they share two or more N, O or C neighbours. A bond is listed as broken or made only if their distance also changes by over 0.5 Å, and a metal's contacts with metals, Si or Ge aren't listed.", "this_charge's_mean_energy_over_the_stablest_at_mid-gap_eV": {"r²SCAN": 0.0, "HSE06": 0.0}, "mean_barrier_eV": {"r²SCAN": 2.93, "r²SCAN+rVV10": 2.92, "PBEsol": 2.62, "HSE06": 2.93, "DD-PBE0": 2.93}, "methods_spread_percent_of_r²SCAN's": 11, "methods_agree_on_the_cells'_order": true, "rates": {"about": "log₁₀ of the rate a second of such a move, from each method's mean barrier, with an assumed prefactor of 10¹³ a second, no field, and the film and the charge unchanged. An error of 0.2 eV is 1.5 powers of ten at 400 °C.", "100 °C": {"r²SCAN": -26.6, "r²SCAN+rVV10": -26.4, "PBEsol": -22.4, "HSE06": -26.6, "DD-PBE0": -26.6, "r²SCAN's_slowest_and_fastest_cells": [-30.5, -22.7]}, "400 °C": {"r²SCAN": -8.9, "r²SCAN+rVV10": -8.9, "PBEsol": -6.6, "HSE06": -8.9, "DD-PBE0": -8.9, "r²SCAN's_slowest_and_fastest_cells": [-11.1, -6.8]}}, "by_cell": {"cell 1": {"search": "12 paths that a learned potential proposed, 311 pulls and 11 bands met 174 sites and 59 converged saddles, in 13,492 force calls, of which the last 3,750 gained little or nothing.", "barrier_eV": {"r²SCAN": 2.64, "r²SCAN+rVV10": 2.63, "PBEsol": 2.36, "HSE06": 2.72, "DD-PBE0": 2.69}, "r²SCAN": {"lowest_site": {"film's_bonds_changed": {"broken": {"In–O": 15}, "made": {"In–O": 12}}, "neighbours_Å": "O 2.36, O 2.51, O 2.51, O 2.55, O 2.63, O 2.69, O 2.69", "guest's_Bader_charge_e": 1.62, "cell's_moment_μB": 0, "highest_filled_level": {"over_the_film's_valence_edge_eV": -0.32, "share_on_the_guest": 0.01}, "film's_strain_energy_eV": 5.91, "atoms_within_3.6_Å_of_the_guest_xyz": "O 0.72 2.21 0.41; O 0.92 -1.49 -1.80; O -1.20 1.27 -1.80; O -1.64 -1.94 -0.25; O -0.73 -0.70 2.43; O 1.86 -1.29 1.46; O -2.51 0.77 0.59; In -1.45 -2.52 1.72; In 2.59 2.15 -0.54; In -0.71 -2.87 -1.88; In -2.29 0.55 2.63"}, "highest_top": {"distance_from_the_lowest_site_Å": 7.7, "film's_bonds_changed_since_then": {"broken": {"In–O": 14}, "made": {"In–O": 16}}, "neighbours_Å": "O 2.28, O 2.35, O 2.38, O 2.43, O 2.47, O 2.58, In 2.74, In 2.77, O 3.13", "guest's_Bader_charge_e": 1.49, "cell's_moment_μB": 0, "film's_strain_energy_eV": 3.88, "atoms_within_3.6_Å_of_the_guest_xyz": "O 2.13 0.40 -0.70; O -1.94 -1.04 0.83; O 0.57 1.23 1.96; O -0.19 -1.41 -1.97; O -1.17 1.76 -1.28; O 0.99 -2.30 0.64; In -0.88 -0.34 2.57; In 1.03 0.23 -2.56; In -2.91 0.71 -0.47; O -2.24 1.77 1.27; In -1.46 -2.69 -0.81; In 2.89 -1.51 -0.08; In 2.33 2.17 0.72; In -0.85 3.16 0.40; O 1.03 3.40 -0.27; O -2.93 -1.24 -1.66"}, "hops": [{"top_eV": 2.25, "neighbours_at_the_top_Å": "O 2.34, O 2.40, O 2.43, O 2.53, O 2.54, O 2.59", "next_site_eV": 1.51, "neighbours_there_Å": "O 2.28, O 2.35, O 2.39, O 2.63, O 2.67, O 2.78, O 2.81, In 2.92", "guest_moves_Å": 2.0, "film's_largest_move_Å": 2.8, "lesser_sites_passed": 2}, {"top_eV": 2.63, "neighbours_at_the_top_Å": "O 2.19, O 2.25, O 2.38, O 2.60, O 2.64, In 2.95, O 3.02", "next_site_eV": 0.5, "neighbours_there_Å": "O 2.39, O 2.43, O 2.43, O 2.46, O 2.50, O 2.51, In 2.98, O 2.99", "guest_moves_Å": 3.2, "film's_largest_move_Å": 1.9, "lesser_sites_passed": 5}, {"top_eV": 1.48, "neighbours_at_the_top_Å": "O 2.30, O 2.38, O 2.42, O 2.50, O 2.62, In 2.84, O 2.99, O 2.99, O 3.20", "next_site_eV": 0.68, "neighbours_there_Å": "O 2.40, O 2.42, O 2.43, O 2.44, O 2.62, O 2.75, O 2.86, O 3.19", "guest_moves_Å": 2.8, "film's_largest_move_Å": 1.8, "lesser_sites_passed": 3}, {"top_eV": 2.64, "neighbours_at_the_top_Å": "O 2.28, O 2.35, O 2.38, O 2.43, O 2.47, O 2.58, In 2.74, In 2.77, O 3.13", "next_site_eV": 2.0, "neighbours_there_Å": "O 2.34, O 2.35, O 2.39, O 2.49, O 2.70, O 2.75, O 2.78, In 2.88, O 3.14", "guest_moves_Å": 4.2, "film's_largest_move_Å": 1.4, "lesser_sites_passed": 5}, {"top_eV": 2.59, "neighbours_at_the_top_Å": "O 2.30, O 2.38, O 2.39, O 2.45, O 2.57, O 2.60, In 2.90", "next_site_eV": 0.74, "neighbours_there_Å": "O 2.33, O 2.39, O 2.43, O 2.46, O 2.55, O 2.56, O 2.62, In 2.96, O 3.06, In 3.07", "guest_moves_Å": 3.5, "film's_largest_move_Å": 1.4, "lesser_sites_passed": 1}], "film's_bonds_changed_at_the_end": {"broken": {"In–O": 10}, "made": {"In–O": 10}}, "lasting_change_in_the_film_eV": -2.77}}, "cell 2": {"search": "10 paths that a learned potential proposed, 700 pulls and 24 bands met 258 sites and 65 converged saddles, in 30,376 force calls, of which the last 4,699 gained little or nothing. It had gone on from a lower site that was found after it first ended.", "barrier_eV": {"r²SCAN": 3.22, "r²SCAN+rVV10": 3.22, "PBEsol": 2.88, "HSE06": 3.14, "DD-PBE0": 3.16}, "r²SCAN": {"lowest_site": {"film's_bonds_changed": {"broken": {"In–O": 9}, "made": {"In–O": 11}}, "neighbours_Å": "O 2.38, O 2.43, O 2.48, O 2.63, O 2.63, O 2.66, O 2.87", "guest's_Bader_charge_e": 1.61, "cell's_moment_μB": 0, "film's_strain_energy_eV": 2.96, "atoms_within_3.6_Å_of_the_guest_xyz": "O -0.72 1.09 1.99; O 1.67 -0.71 -1.62; O 2.06 0.81 1.12; O -0.35 -1.76 1.92; O -1.14 -2.19 -0.92; O -0.35 2.02 -1.69; O -2.80 0.00 0.64; In 0.58 -2.31 -2.19; In 1.08 0.85 -2.99; In -1.91 -0.56 2.65; In -2.38 2.08 1.26; O -0.76 -0.16 -3.36; In -3.01 -1.36 -1.03; In 1.10 1.49 2.93; O 2.61 1.76 -1.57"}, "highest_top": {"distance_from_the_lowest_site_Å": 9.7, "film's_bonds_changed_since_then": {"broken": {"In–O": 25}, "made": {"In–O": 21}}, "neighbours_Å": "O 2.28, O 2.31, O 2.69, O 2.69, O 2.71, O 2.86", "guest's_Bader_charge_e": 1.65, "cell's_moment_μB": 0, "film's_strain_energy_eV": 6.51, "atoms_within_3.6_Å_of_the_guest_xyz": "O -0.05 0.80 -2.14; O -1.12 0.07 2.01; O 1.71 -1.03 1.80; O -0.58 2.54 0.66; O 2.47 0.03 -1.11; O 0.78 -2.28 -1.55; In 2.60 -1.77 -0.24; O -2.66 0.56 -1.68; In 0.07 -1.02 -3.13; In 0.56 -0.02 3.30; O -0.62 -3.02 1.31; In -1.79 2.02 2.28"}, "hops": [{"top_eV": 0.89, "neighbours_at_the_top_Å": "O 2.41, O 2.44, O 2.46, O 2.50, O 2.56, O 2.73, O 2.89, O 3.18", "next_site_eV": 0.63, "neighbours_there_Å": "O 2.35, O 2.39, O 2.46, O 2.52, O 2.62, O 2.85, O 2.86", "guest_moves_Å": 0.5, "film's_largest_move_Å": 2.0, "lesser_sites_passed": 1}, {"top_eV": 2.65, "neighbours_at_the_top_Å": "O 2.31, O 2.39, O 2.42, O 2.46, O 2.47, O 2.50, O 2.73, In 2.88", "next_site_eV": 2.44, "neighbours_there_Å": "O 2.25, O 2.37, O 2.40, O 2.49, O 2.52, O 2.53, O 2.64, In 2.86", "guest_moves_Å": 2.6, "film's_largest_move_Å": 1.7}, {"top_eV": 3.07, "neighbours_at_the_top_Å": "O 2.20, O 2.29, O 2.34, O 2.57, O 3.10", "next_site_eV": 1.07, "neighbours_there_Å": "O 2.29, O 2.33, O 2.36, O 2.40, O 2.65, O 2.73, O 2.89", "guest_moves_Å": 2.8, "film's_largest_move_Å": 0.7, "lesser_sites_passed": 1}, {"top_eV": 2.22, "neighbours_at_the_top_Å": "O 2.25, O 2.27, O 2.31, O 2.85, O 2.90, In 2.99, O 3.00, O 3.05", "next_site_eV": 1.55, "neighbours_there_Å": "O 2.32, O 2.33, O 2.39, O 2.42, O 2.64, O 3.01, O 3.06", "guest_moves_Å": 2.5, "film's_largest_move_Å": 1.4, "lesser_sites_passed": 1}, {"top_eV": 2.56, "neighbours_at_the_top_Å": "O 2.30, O 2.31, O 2.41, O 2.55, O 2.85, O 2.88, O 2.97", "next_site_eV": 2.27, "neighbours_there_Å": "O 2.34, O 2.41, O 2.45, O 2.64, O 2.66, O 2.74, O 2.84", "guest_moves_Å": 1.4, "film's_largest_move_Å": 2.3, "lesser_sites_passed": 3}, {"top_eV": 3.22, "neighbours_at_the_top_Å": "O 2.28, O 2.31, O 2.69, O 2.69, O 2.71, O 2.86", "next_site_eV": 2.82, "neighbours_there_Å": "O 2.35, O 2.43, O 2.44, O 2.45, O 2.53, O 2.61, O 3.09", "guest_moves_Å": 2.6, "film's_largest_move_Å": 1.4, "lesser_sites_passed": 1}], "film's_bonds_changed_at_the_end": {"broken": {"In–O": 25}, "made": {"In–O": 22}}, "lasting_change_in_the_film_eV": 0.59}}}, "run_times": ["further relaxations at one charge, in r²SCAN at the searches' cutoff, in our DFT code, 2 runs (106 atoms): 59 to 66 s each on one H100.", "a stretch of the search for hops, in r²SCAN at the searches' cutoff, in our DFT code, 7 runs (106 atoms): 290 to 1,039 s each on one H100.", "searches for saddles and their ends with a learned potential, and not DFT, 6 runs (106 atoms): 434 to 605 s each on one shared H100.", "saddles from proposed paths, in r²SCAN at the searches' cutoff, in our DFT code, 3 runs (106 atoms): 56 to 263 s each on one H100.", "single points in r²SCAN, with the search for lower states, in our DFT code, 9 runs (105 to 106 atoms): 90 to 441 s each on 8 vCPUs (AMD EPYC 9755).", "single points in r²SCAN, then r²SCAN+rVV10, then PBEsol, with the search for lower states, in our DFT code, 6 runs (106 atoms): 150 to 248 s each on 8 vCPUs (AMD EPYC 9755).", "single points in HSE06, then DD-PBE0, with the search for lower states, in our DFT code, 6 runs (106 atoms): 26 to 37 s each on one H100.", "relaxations of the film with the guest taken out, in r²SCAN at the searches' cutoff, in our DFT code, 3 runs (105 atoms): 111 to 776 s each on 4 vCPUs (AMD EPYC 9755).", "bands that could complete a lower chain, in r²SCAN at the searches' cutoff, in our DFT code (106 atoms): 54 s on one H100."]}